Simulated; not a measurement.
{"formula": "RbBi3O4Cl2", "space_group": "Amm2", "property": "orbital make-up of the electronic states", "method": {"name": "r²SCAN, with Löwdin's projections of the states", "program": "our DFT code", "known_error": "In our tests on 61 crystals, our DFT code and VASP agreed within 0.05 eV on a centre and 1 point on a share nine times in ten, but another choice of orbitals often changes a share by 10 to 60% of itself, and typically moves a centre by 0.1 eV, or by 0.3 for an early metal's d and 0.7 for a metal's p."}, "notes": ["Our DFT code projects the states on free atoms' orbitals, made orthogonal by Löwdin's method, and our own script averages over energy, so counts and shares are approximate.", "A shell's centre is the mean energy of the middle 80% of its filled states, over all its element's atoms, and its marks are the means around their 10% and 90% points. Its count includes its share of the bonds, so a formally empty shell has one too.", "What a shell has below the lowest energy that is counted, as in the 2s bands of N, O and F, is left out, so its count can be short.", "Energies are from the valence-band top, and states are counted down to −12 eV, or −17 for Rb 4p and Bi 6s. A shell may have gaps between its marks, so its centre is a mean and needn't be a level. Weight in a distant band can pull a mark far out, and the centre too.", "The shares of the highest filled and the lowest empty state are means over any states that are degenerate with them. Those within 0.3 eV can differ, since a flatter band nearby can outweigh that state.", "The rest of the states lies in shells that aren't named, such as most elements' outer s, or in no orbital, as between the atoms. Most metals' empty p shells aren't projected on, so their neighbours' counts and shares take in part of that weight.", "These states are calculated without spin–orbit coupling, which would split Bi 6p and Rb 4p.", "The remaining notes are on the crystal's structure and ground state.", "With spin–orbit coupling a gap in r²SCAN is usually too narrow, so it needn't be nearer the real one than the gap without."], "structure": {"cell": {"a": 5.587, "b": 5.567, "c": 13.299}, "sites": [["Rb", "2a", 0, 0, 0], ["Bi", "2a", 0, 0, 0.2743], ["Bi", "2b", 0.5, 0, 0.4384], ["Bi", "2b", 0.5, 0, 0.7716], ["O", "8f", 0.2618, 0.2386, 0.3546], ["Cl", "2a", 0, 0, 0.6397], ["Cl", "2b", 0.5, 0, 0.1258]], "relaxed_in": "r²SCAN", "starting_structure": "a calculated one, made by putting other elements into a structure from the Materials Project or the Crystallography Open Database and relaxing it with the learned potential PET-OMat"}, "values": {"filled_shells": {"Rb 4p": {"electrons_per_atom": 6.0, "centre_eV": -8.53, "lower_mark_eV": -8.6, "upper_mark_eV": -8.2}, "Bi 6s": {"electrons_per_atom": 1.7, "centre_eV": -8.06, "lower_mark_eV": -9.8, "upper_mark_eV": -1.0}, "Bi 6p": {"electrons_per_atom": 1.4, "centre_eV": -2.89, "lower_mark_eV": -4.3, "upper_mark_eV": -0.9}, "O 2p": {"electrons_per_atom": 5.0, "centre_eV": -2.03, "lower_mark_eV": -5.4, "upper_mark_eV": -0.4}, "Cl 3p": {"electrons_per_atom": 5.7, "centre_eV": -1.3, "lower_mark_eV": -2.6, "upper_mark_eV": -0.7}}, "shares_within_0.3_eV_of_the_valence_band_top_percent": {"O 2p": 62, "Cl 3p": 17, "Bi 6s": 12, "Bi 6p": 7, "the rest": 2}, "shares_within_0.3_eV_of_the_conduction_band_bottom_percent": {"Bi 6p": 75, "O 2p": 3, "Bi 6s": 3, "Cl 3p": 2, "the rest": 15}, "shares_of_the_highest_filled_state_percent": {"O 2p": 50, "Cl 3p": 26, "Bi 6s": 15, "Bi 6p": 8, "the rest": 2}, "shares_of_the_lowest_empty_state_percent": {"Bi 6p": 80, "Cl 3p": 2, "Bi 6s": 2, "the rest": 16}}, "ground_state": {"method": "r²SCAN", "program": "our DFT code", "energy_above_hull_meV_per_atom": 17, "magnetic_order": "none"}, "notes_on_the_results": {"notes": ["The highest energy at which Rb 4p holds most of the states is −8.29 eV, with no empty range between that and the next filled states.", "The remaining notes are on the crystal's structure and ground state.", "Without spin–orbit coupling, a wide gap in r²SCAN of an oxide of Bi is typically within about 10% of the measured edge of absorption."]}, "run_times": {"this_property": ["Our DFT code, r²SCAN single point with density of states (10 atoms, 5×5×5 k-mesh, 1,210-point k-mesh for the density of states): 38 s on 16 vCPUs (Intel Xeon)."]}}